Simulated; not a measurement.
{"formula": "Y3Rh9GeB2", "space_group": "P-3m1", "property": "relaxed structure and formation energy", "method": {"name": "r²SCAN", "program": "dft", "known_error": "On alloys and other crystals with few anions or none in our tests, it missed measured formation enthalpies by 0.05 eV per atom and volumes by 1.5% on average. Its competing phases and elements may have used any of our builds. Put on one zero, their energies agreed within 0.13 meV per atom in nine of ten, but about one magnetic run in fifty ended in another state."}, "notes": ["A learned potential took the relaxation's first steps, and DFT finished it. No distortion of lower symmetry was looked for, except any that an order of spins or orbitals brings, so the crystal may be unstable against one.", "The hull is built from a list of measured and predicted phases of these elements, in the same method. Most of those were relaxed by a learned potential and then loosely by DFT, which in a few left the potential's cell as it was.", "In our tests the cohesive energies of 22 transition metals missed by 0.4 eV per atom on average, and a compound carries its elements' errors in proportion.", "The states at the Fermi level are averaged over about 0.1 eV.", "A label such as Y1 counts that element's sites, in the structure's order.", "Our list of phases has no other structure of this formula, so none was compared."], "caution": "Some of these results are doubtful; see the notes after them.", "values": {"formation_energy_eV_per_atom": -0.722, "energy_above_hull_meV_per_atom": 96, "cohesive_energy_eV_per_atom": 5.89, "band_gap_eV": 0.0, "states_at_fermi_level_per_eV_per_atom": 0.55, "unenhanced_sommerfeld_coefficient_mJ_per_K2_per_mol_of_atoms": 1.29, "density_g_per_cm3": 9.03, "volume_Å3_per_atom": 15.79, "magnetic_order": "ferromagnetic", "kind_of_order_is_decided_in_this_method": false, "net_moment_μB_per_formula_unit": 1.42, "dimensions_of_bonding": 3, "is_polar": false, "nearest_neighbours_Å": {"Rh–B": 2.06, "Rh–Ge": 2.32, "Y–Rh": 2.99}, "neighbours": {"Y1": "12 Rh (6 at 2.99 and 6 at 3.02 Å) [cuboctahedron]", "Y2": "12 Rh (6 at 3.03, 3 at 3.06 and 3 at 3.09 Å) [cuboctahedron]", "Rh1": "2 B at 2.06 Å (180° apart), 8 Rh (4 at 2.89 and 4 at 3.02 Å) and 4 Y (2 at 3.02 and 2 at 3.06 Å)", "Rh2": "1 B at 2.06 Å, 1 Ge at 2.32 Å (B–Rh–Ge 179°), 4 Rh (2 at 2.83 and 2 at 2.89 Å) and 4 Y (1 at 2.99, 2 at 3.03 and 1 at 3.09 Å)", "Ge": "6 Rh at 2.32 Å [octahedron]", "B": "6 Rh at 2.06 Å [BRh₆ octahedron, angles 87 to 94°]"}, "shortest_distances_of_other_pairs_Å": {"Y–Ge": 3.7}, "lowest_mixture_of_other_formulas": [{"formula": "YRh3B", "space_group": "Pm-3m", "share_of_atoms": 0.542, "formation_energy_eV_per_atom": -0.828, "structure_is_from": "the Materials Project"}, {"formula": "Y2Rh6B", "space_group": "Fm-3m", "share_of_atoms": 0.225, "formation_energy_eV_per_atom": -0.753, "structure_is_from": "OQMD"}, {"formula": "Y3Rh7Ge4", "space_group": "C2/m", "share_of_atoms": 0.117, "formation_energy_eV_per_atom": -0.919, "structure_is_from": "Alexandria"}, {"formula": "YRh4Ge2", "space_group": "Pnma", "share_of_atoms": 0.117, "formation_energy_eV_per_atom": -0.792, "structure_is_from": "the Materials Project"}], "energy_above_that_mixture_meV_per_atom": 96}, "structure": {"cell": {"a": 6.045, "c": 7.483}, "sites": [["Y", "1a", 0, 0, 0], ["Y", "2d", "1/3", "2/3", 0.3357], ["Rh", "3e", 0.5, 0, 0], ["Rh", "6i", 0.1773, 0.8227, 0.6866], ["Ge", "1b", 0, 0, 0.5], ["B", "2d", "1/3", "2/3", 0.854]], "relaxed_in": "r²SCAN", "before_relaxation": {"source": "a calculated one from the Alexandria database", "space_group": "P-3m1", "cell": {"a": 6.096, "c": 7.548}, "sites": [["Y", "1a", 0, 0, 0], ["Y", "2d", "1/3", "2/3", 0.3357], ["Rh", "3e", 0.5, 0, 0], ["Rh", "6i", 0.1774, 0.8226, 0.6867], ["Ge", "1b", 0, 0, 0.5], ["B", "2d", "1/3", "2/3", 0.854]]}}, "notes_on_the_results": {"notes": ["The formation energy is relative to hcp Y (ferromagnetic in r²SCAN, unlike the real metal; the moments lower that metal by about 40 meV per Y atom), fcc Rh, diamond Ge and α-rhombohedral B.", "The magnetic order is undecided, since the lowest states are too close to rank with confidence. DFT often gives a metal weak moments that the real one lacks, so this one's may not be real."]}, "run_times": {"relaxation_and_ground_state": ["The learned potential PET-MAD, first guess at the structure, which DFT may not use (15 atoms): 16 s on 4 vCPUs (AMD EPYC).", "r²SCAN single point, 4 runs (15 atoms): from 16 s (36 k-points, spin-polarised) to 48 s (144 k-points, spin-polarised, light settings) on 4 vCPUs (Intel Xeon), summing to 2.0 min.", "r²SCAN single point, 6 runs: from 15 s (15 atoms, 448 k-points) to 41 s (30 atoms, 72 k-points, spin-polarised, light settings) on 16 vCPUs (Intel Xeon), summing to 2.6 min.", "r²SCAN relaxation (15 atoms, 144 k-points, spin-polarised, 5 steps): 27 s on 16 vCPUs (Intel Xeon).", "r²SCAN single point with band energies (15 atoms, 448 k-points, bands at 117 k-points, spin-polarised): 57 s on 16 vCPUs (Intel Xeon).", "Together these used 73 vCPU-minutes."]}}